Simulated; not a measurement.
{"formula": "SrHfO3", "space_group": "Cmcm", "property": "Raman spectrum", "method": {"name": "harmonic modes at Γ, from force constants, Born charges and Raman tensors by perturbation theory in r²SCAN, with Placzek's formula for a powder's areas at 532 nm and 300 K, off resonance", "program": "The DFT code, with our own scripts for the modes, their symmetries and their areas", "known_error": "In our tests on 40 insulators, half of 110 measured Raman lines were met within 1.4%, and nine in ten within 7%; none of those crystals had an imaginary mode at Γ."}, "notes": ["Strongest means of largest area. Widths aren't calculated, and a narrow line may stand taller.", "A mode whose frequency is imaginary or zero has no Raman strength.", "Only a few kinds of bond are examined in naming a mode's motion, so it may also stretch others.", "A negative frequency is an imaginary one.", "The values leave out spin–orbit coupling.", "The remaining notes are on the crystal's structure and ground state.", "The gap in r²SCAN is typically 20 to 30% too narrow, by our tests."], "caution": "Some of these results are doubtful; see the notes after them.", "structure": {"cell": {"a": 8.13, "b": 8.225, "c": 8.183}, "sites": [["Sr", "4c", 0, 0.0065, 0.25], ["Sr", "4c", 0, 0.51, 0.25], ["Hf", "8d", 0.25, 0.25, 0], ["O", "8e", 0.2143, 0, 0], ["O", "8f", 0, 0.2832, 0.0434], ["O", "8g", 0.2053, 0.746, 0.25]], "relaxed_in": "r²SCAN", "starting_structure": "a calculated one from the Materials Project"}, "values": {"lines_allowed_by_symmetry": 24, "strongest_line_cm-1": null, "strongest_line_percent_of_area": null, "strongest_line_efficiency_1e-9_per_cm_per_sr": null, "total_efficiency_1e-9_per_cm_per_sr": null, "lines": [{"frequency_cm-1": -77, "symmetry": "B1g", "area_percent_of_strongest": null, "kinetic_energy_and_motion": "O 79%, Sr 21%"}, {"frequency_cm-1": 92, "symmetry": "Ag", "area_percent_of_strongest": null, "kinetic_energy_and_motion": "O 54%, Sr 46%"}, {"frequency_cm-1": 101, "symmetry": "Ag", "area_percent_of_strongest": null, "kinetic_energy_and_motion": "Sr 71%, O 29%"}, {"frequency_cm-1": 105, "symmetry": "B3g", "area_percent_of_strongest": null, "kinetic_energy_and_motion": "O 67%, Sr 33%"}, {"frequency_cm-1": 123, "symmetry": "B1g", "area_percent_of_strongest": null, "kinetic_energy_and_motion": "Sr 92%"}, {"frequency_cm-1": 127, "symmetry": "B1g", "area_percent_of_strongest": null, "kinetic_energy_and_motion": "Sr 85%"}, {"frequency_cm-1": 131, "symmetry": "B3g", "area_percent_of_strongest": null, "kinetic_energy_and_motion": "Sr 73%, O 27%"}, {"frequency_cm-1": 156, "symmetry": "Ag", "area_percent_of_strongest": null, "kinetic_energy_and_motion": "Sr 79%, O 21%"}, {"frequency_cm-1": 168, "symmetry": "B3g", "area_percent_of_strongest": null, "kinetic_energy_and_motion": "Sr 87%"}, {"frequency_cm-1": 244, "symmetry": "Ag", "area_percent_of_strongest": null, "kinetic_energy_and_motion": "O 98%"}, {"frequency_cm-1": 291, "symmetry": "B2g", "area_percent_of_strongest": null, "kinetic_energy_and_motion": "O 100%"}, {"frequency_cm-1": 295, "symmetry": "Ag", "area_percent_of_strongest": null, "kinetic_energy_and_motion": "O 99%"}, {"frequency_cm-1": 304, "symmetry": "B1g", "area_percent_of_strongest": null, "kinetic_energy_and_motion": "O 99%"}, {"frequency_cm-1": 317, "symmetry": "B3g", "area_percent_of_strongest": null, "kinetic_energy_and_motion": "O 95%"}, {"frequency_cm-1": 399, "symmetry": "B1g", "area_percent_of_strongest": null, "kinetic_energy_and_motion": "O 99%"}, {"frequency_cm-1": 409, "symmetry": "Ag", "area_percent_of_strongest": null, "kinetic_energy_and_motion": "O 99%"}, {"frequency_cm-1": 410, "symmetry": "B3g", "area_percent_of_strongest": null, "kinetic_energy_and_motion": "O 99%"}, {"frequency_cm-1": 444, "symmetry": "Ag", "area_percent_of_strongest": null, "kinetic_energy_and_motion": "O 100%"}, {"frequency_cm-1": 592, "symmetry": "B2g", "area_percent_of_strongest": null, "kinetic_energy_and_motion": "O 100%; stretches Hf–O"}, {"frequency_cm-1": 597, "symmetry": "B2g", "area_percent_of_strongest": null, "kinetic_energy_and_motion": "O 100%; stretches Hf–O"}, {"frequency_cm-1": 600, "symmetry": "B1g", "area_percent_of_strongest": null, "kinetic_energy_and_motion": "O 100%; stretches Hf–O"}, {"frequency_cm-1": 757, "symmetry": "B3g", "area_percent_of_strongest": null, "kinetic_energy_and_motion": "O 99%; stretches Hf–O"}, {"frequency_cm-1": 796, "symmetry": "B1g", "area_percent_of_strongest": null, "kinetic_energy_and_motion": "O 100%; stretches Hf–O"}, {"frequency_cm-1": 824, "symmetry": "B2g", "area_percent_of_strongest": null, "kinetic_energy_and_motion": "O 100%; stretches Hf–O"}], "optical_modes_by_where_symmetry_allows_them": {"Raman": "7Ag + 7B1g + 4B2g + 6B3g", "infrared": "9B1u + 10B2u + 8B3u", "neither Raman nor infrared": "6Au"}, "mean_electronic_permittivity": 4.08}, "ground_state": {"method": "r²SCAN", "program": "dft", "energy_above_hull_meV_per_atom": 0, "magnetic_order": "none"}, "notes_on_the_results": {"notes": ["By the unsettled areas, the line of largest area above 50 cm⁻¹, at 92 cm⁻¹ and of symmetry Ag, has an efficiency of 15.8 × 10⁻⁹ per cm and steradian, and 15% of the area of all the lines above 50 cm⁻¹. Together, they have 108 × 10⁻⁹ per cm and steradian.", "The line at 156 cm⁻¹ is 92% as strong as the strongest, so a small error could make them change places.", "No strongest line or area counts as a value, since the structure is unstable as calculated.", "In the vibration at 92 cm⁻¹, with the largest move of an atom taken as 0.1 Å, the first-order changes of length include −0.09 to +0.12 Å for Sr–O (2.52 to 2.94 Å long, and changing most at 2.94).", "For the three strongest lines by the unsettled areas, the sites with at least 15% of the kinetic energy are: O2 (28%), Sr1 (27%), Sr2 (19%) and O1 (18%) in the Ag line at 92 cm⁻¹; Sr2 (77%) in the Ag line at 156 cm⁻¹; O3 (50%) and O2 (42%) in the Ag line at 409 cm⁻¹. An element's sites are numbered in the structure's order.", "An imaginary frequency means that in r²SCAN the crystal would distort along that vibration. Moving the atoms along the vibration at 77i cm⁻¹ would lower the space group to P2_1/m.", "Its harmonic spectrum, by frozen waves, has a mode of 77i cm⁻¹ at Γ, so the crystal may distort at 0 K, and all of this is for the undistorted structure."]}, "run_times": {"this_property": ["r²SCAN DFPT Γ-point phonons, permittivity and Born charges with their ground state (20 atoms, 32 k-points, further k-points of its own for the field's response): 63 s on 16 vCPUs (AMD EPYC).", "r²SCAN DFPT Raman tensors and χ⁽²⁾ with their ground state (20 atoms, 18 k-points, 100-point k-mesh for the density and further k-points of its own for the field's response): 2.7 min on 16 vCPUs (AMD EPYC).", "Together these used 60 vCPU-minutes."]}}